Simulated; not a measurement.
{"material": "Rh(111) on Li₂SiO₃(100) (lithium metasilicate structure)", "family": "metal films on oxides and halides", "design": {"metal": "Rh(111)", "substrate": "Li2SiO3(100)"}, "interface": "Rh(111) on Li₂SiO₃(100) (lithium metasilicate structure)", "metal_structure": "fcc", "model": "A clean film on a clean face, at 0 K. It is strained to a common cell with at least six of its atoms to a layer, and never to a smaller one or a multiple of that, even where the two lattices match, so it usually meets the face at many different sites. The work of adhesion is the work to part them, or twice the metal's surface energy if that is less. The contact angle follows from it by the Young–Dupré equation.", "method": "r²SCAN+rVV10 with PAW at 450 eV, in the DFT code. The learned potential PET-MAD searched for the face's reconstruction and the film's placing, and DFT relaxed the lowest that it found, with the ceramic's lower half held and the film's outer layers rigid. There is no dipole correction. Each material's crystal and surface energy, and an insulator's band edges, were calculated once beforehand, and aren't among this design's timed runs.", "check_against_measurements": {"summary": "The work of adhesion was compared with published wetting, mostly read at second hand (Harding 1970, Ogino 1973, Li 1992, Gladkikh 2015, and others). Nearly all is of liquid drops, whose works were divided by 0.78, the median ratio of the liquids' measured tensions to the calculated surface energies. On 46 pairs, changes were 0.73 J/m² off, against 0.84 for predicting none, but changes of substrate alone were no better than predicting none, and Fe, Co and Ni on silica came out about 1 J/m² too low. So the least change is supported only for a change of metal. A single contact angle, fitted to all pairs, does better, at 0.60. Pairs that reacted in the laboratory were left out, though some are allowed here, such as Ti on MgO. The angle was not scored, and the height and the barrier are unchecked. Three pairs that were found later, on Y₂O₃ and BaTiO₃, were missed by 0.4 to 0.6 J/m², and leave those figures nearly as they are. Only 16 of the listed crystals were compared, so the rest are unchecked, as are films of Sb, Bi and compounds.", "properties": {"work of adhesion": {"bar": "missed, with an error in a change of 0.73 J/m² where at most 0.45 was allowed, and 73% of signs right where 80% were needed", "least_change_taken_as_resolved": "0.8 J/m²"}}, "failed": {"a work of adhesion's change between two substrates": "an error in a change of 0.68 J/m², against a bar of 0.45 and 0.60 for predicting no change"}}, "known_limit": "The work to part is the strained film's, while the metal's surface energy is the unstrained one. The contact angle, the cap on the work of adhesion and any interface energy therefore mix the two, and may be biased where the strain changes the film's area by over 5%, as it does in this cell. The size of that bias wasn't calculated.", "work_of_adhesion_J_per_m2": 0.57, "work_to_part_J_per_m2": 0.57, "work_to_part_before_sides_relax_J_per_m2": 1.24, "work_to_part_by_PET_MAD_J_per_m2": 0.42, "given_back_as_sides_relax_J_per_m2": {"film": 0.57, "ceramic": 0.1}, "contact_angle_degrees": 142, "metal_surface_energy_J_per_m2": 2.67, "ceramic_surface_energy_mean_of_both_faces_J_per_m2": 0.81, "first_layer_above_highest_ceramic_atom_angstrom": 2.19, "first_layer_to_nearest_ceramic_atom": {"Rh–Li": {"least_angstrom": 2.61, "mean_angstrom": 2.8, "film_atoms": 17, "film_atoms_near_the_least": 13, "near_means_within_angstrom": 0.35}, "Rh–O": {"least_angstrom": 2.17, "mean_angstrom": 2.96, "film_atoms": 17, "film_atoms_near_the_least": 6, "near_means_within_angstrom": 0.35}, "Rh–Si": {"least_angstrom": 3.47, "mean_angstrom": 4.17, "film_atoms": 17, "film_atoms_near_the_least": 6, "near_means_within_angstrom": 0.35}}, "in_the_top_angstrom_of_a_cell_of_the_bare_face": "2 Li and 2 O", "area_angstrom2": 99.3, "film_principal_strains": [0.0036, -0.0631], "angle_as_laid_between_film_shortest_in_plane_bond_and_face_shortest_repeat_degrees": 14.3, "k_mesh": [3, 3, 1], "electron_barrier_with_HSE06_edges_eV": 3.42, "ceramic_HSE06_gap_on_its_mesh_eV": 7.23, "barrier_range_over_the_middle_atoms_eV": 0.36, "barrier_definition": "The bulk's HSE06 conduction edge, lined up on the electrostatic potential at the slab's middle atoms, less the slab's r²SCAN+rVV10 Fermi level. The range is the span of those atoms' line-ups. That span is between single sites of a thin, relaxed slab, and isn't the mean's error. In 173 test designs the innermost atoms alone moved the mean by at most about 0.25 eV.", "bulk_HSE06_and_r2SCAN_edges_seconds_on_16_CPUs": 12, "crystals": ["Li₂SiO₃ is indexed in Cmc21, with a = 9.319 Å, b = 5.339 Å, c = 4.650 Å, as DFT relaxed it. It started from the Crystallography Open Database's entry 1572506, which PET-MAD relaxed first."], "structure_relaxed_by_PET_MAD": {"cell_angstrom": [[0.0, -9.301, 0.0], [10.679, -4.65, 0.0], [0.0, 0.0, 27.954]], "elements": ["Li", "Li", "Li", "Li", "Li", "Li", "Li", "Li", "O", "O", "O", "O", "O", "O", "O", "O", "Si", "Si", "Si", "Si", "Si", "Si", "Si", "Si", "O", "O", "O", "O", "O", "O", "O", "O", "O", "O", "O", "O", "O", "O", "O", "O", "Li", "Li", "Li", "Li", "Li", "Li", "Li", "Li", "Li", "Li", "Li", "Li", "Li", "Li", "Li", "Li", "O", "O", "O", "O", "O", "O", "O", "O", "Si", "Si", "Si", "Si", "Si", "Si", "Si", "Si", "O", "O", "O", "O", "O", "O", "O", "O", "O", "O", "O", "O", "O", "O", "O", "O", "Li", "Li", "Li", "Li", "Li", "Li", "Li", "Li", "Rh", "Rh", "Rh", "Rh", "Rh", "Rh", "Rh", "Rh", "Rh", "Rh", "Rh", "Rh", "Rh", "Rh", "Rh", "Rh", "Rh", "Rh", "Rh", "Rh", "Rh", "Rh", "Rh", "Rh", "Rh", "Rh", "Rh", "Rh", "Rh", "Rh", "Rh", "Rh", "Rh", "Rh", "Rh", "Rh", "Rh", "Rh", "Rh", "Rh", "Rh", "Rh", "Rh", "Rh", "Rh", "Rh", "Rh", "Rh", "Rh", "Rh", "Rh", "Rh", "Rh", "Rh", "Rh", "Rh", "Rh", "Rh", "Rh", "Rh", "Rh", "Rh", "Rh", "Rh", "Rh", "Rh", "Rh", "Rh"], "positions_angstrom": [[0.801, -6.996, 5.5], [0.801, -2.345, 5.5], [6.141, -6.996, 5.5], [6.141, -11.646, 5.5], [4.538, -9.321, 5.5], [4.538, -4.671, 5.5], [9.878, -9.321, 5.5], [9.878, -4.671, 5.5], [0.988, -8.863, 5.651], [0.988, -4.212, 5.651], [6.327, -8.863, 5.651], [6.327, -4.212, 5.651], [4.352, -6.538, 5.651], [4.352, -11.188, 5.651], [9.691, -6.538, 5.651], [9.691, -11.188, 5.651], [3.597, -6.943, 6.988], [3.597, -2.292, 6.988], [8.936, -6.943, 6.988], [8.936, -11.593, 6.988], [1.743, -9.268, 6.988], [1.743, -4.618, 6.988], [7.082, -9.268, 6.988], [7.082, -4.618, 6.988], [3.294, -8.6, 6.983], [3.294, -3.95, 6.983], [8.633, -8.6, 6.983], [8.633, -3.95, 6.983], [2.046, -6.275, 6.983], [2.046, -1.625, 6.983], [7.385, -6.275, 6.983], [7.385, -10.926, 6.983], [4.328, -6.565, 8.359], [4.328, -1.914, 8.359], [9.667, -6.565, 8.359], [9.667, -11.215, 8.359], [1.012, -8.89, 8.359], [1.012, -4.24, 8.359], [6.351, -8.89, 8.359], [6.351, -4.24, 8.359], [4.501, -9.295, 8.622], [4.501, -4.645, 8.622], [9.841, -9.295, 8.622], [9.841, -4.645, 8.622], [0.838, -6.97, 8.622], [0.838, -2.32, 8.622], [6.178, -6.97, 8.622], [6.178, -11.621, 8.622], [3.504, -6.987, 10.02], [3.543, -2.303, 10.055], [8.807, -6.985, 10.007], [8.815, -11.61, 10.032], [1.847, -9.323, 10.014], [1.871, -4.625, 10.03], [7.138, -9.334, 10.034], [7.159, -4.605, 10.036], [3.686, -8.925, 10.27], [3.73, -4.204, 10.388], [8.992, -8.924, 10.331], [9.003, -4.21, 10.343], [1.65, -6.541, 10.323], [1.679, -1.931, 10.357], [6.963, -6.53, 10.267], [6.963, -11.263, 10.38], [0.912, -6.965, 11.663], [0.886, -2.321, 11.677], [6.259, -6.932, 11.635], [6.264, -11.574, 11.783], [4.398, -9.277, 11.653], [4.42, -4.612, 11.766], [9.747, -9.288, 11.68], [9.771, -4.636, 11.664], [0.634, -8.614, 11.649], [0.612, -3.974, 11.678], [5.937, -8.585, 11.64], [5.953, -3.92, 11.897], [4.718, -6.26, 11.721], [4.717, -10.923, 11.765], [10.033, -6.29, 11.618], [10.052, -10.935, 11.741], [1.704, -6.572, 12.998], [1.548, -1.918, 13.082], [7.07, -6.585, 12.948], [7.098, -11.039, 13.05], [3.59, -8.861, 12.943], [3.567, -4.272, 13.088], [8.998, -8.781, 13.0], [9.096, -4.278, 13.076], [1.812, -9.297, 13.215], [1.715, -4.63, 13.281], [7.13, -9.035, 13.203], [7.232, -4.765, 13.445], [3.544, -7.016, 13.215], [3.428, -2.287, 13.392], [8.868, -6.858, 13.209], [8.883, -11.673, 13.349], [13.538, -16.579, 16.0], [12.841, -14.104, 15.811], [12.204, -11.649, 15.099], [11.694, -18.534, 15.862], [11.147, -16.096, 15.132], [16.052, -17.137, 15.493], [15.404, -14.656, 15.91], [14.778, -12.18, 15.835], [14.204, -18.981, 15.235], [18.557, -17.712, 15.97], [17.906, -15.301, 15.263], [17.342, -12.801, 15.87], [16.689, -19.618, 15.91], [10.276, -13.569, 15.128], [20.442, -15.786, 15.854], [19.9, -22.675, 15.132], [19.277, -20.195, 15.841], [12.612, -17.633, 18.175], [12.012, -15.132, 18.062], [11.336, -12.692, 17.394], [10.763, -10.217, 18.15], [10.168, -17.019, 17.41], [15.137, -18.147, 17.799], [14.571, -15.669, 18.164], [13.853, -13.19, 18.101], [13.27, -10.738, 17.478], [17.65, -18.722, 18.151], [17.072, -16.246, 17.781], [16.451, -13.785, 18.137], [15.76, -20.618, 18.122], [20.202, -19.249, 18.084], [19.588, -16.757, 18.163], [18.924, -14.326, 17.489], [18.36, -21.199, 18.136], [12.179, -19.025, 20.267], [11.551, -16.563, 20.267], [10.923, -14.101, 20.267], [10.295, -11.639, 20.267], [9.667, -9.177, 20.267], [14.692, -19.572, 20.267], [14.064, -17.11, 20.267], [13.436, -14.648, 20.267], [12.807, -12.186, 20.267], [17.205, -20.119, 20.267], [16.576, -17.657, 20.267], [15.948, -15.195, 20.267], [15.32, -12.733, 20.267], [19.717, -20.666, 20.267], [19.089, -18.204, 20.267], [18.461, -15.742, 20.267], [17.833, -13.28, 20.267], [13.017, -16.107, 22.454], [12.389, -13.645, 22.454], [11.76, -11.183, 22.454], [11.132, -18.022, 22.454], [10.504, -15.56, 22.454], [15.53, -16.654, 22.454], [14.901, -14.192, 22.454], [14.273, -11.73, 22.454], [13.645, -18.569, 22.454], [18.042, -17.201, 22.454], [17.414, -14.739, 22.454], [16.786, -12.277, 22.454], [16.158, -19.116, 22.454], [9.876, -13.098, 22.454], [19.927, -15.286, 22.454], [19.298, -22.125, 22.454], [18.67, -19.663, 22.454]]}, "structure_relaxed_by_DFT": {"cell_angstrom": [[0.0, -9.301, 0.0], [10.679, -4.65, 0.0], [0.0, 0.0, 27.954]], "elements": ["Li", "Li", "Li", "Li", "Li", "Li", "Li", "Li", "O", "O", "O", "O", "O", "O", "O", "O", "Si", "Si", "Si", "Si", "Si", "Si", "Si", "Si", "O", "O", "O", "O", "O", "O", "O", "O", "O", "O", "O", "O", "O", "O", "O", "O", "Li", "Li", "Li", "Li", "Li", "Li", "Li", "Li", "Li", "Li", "Li", "Li", "Li", "Li", "Li", "Li", "O", "O", "O", "O", "O", "O", "O", "O", "Si", "Si", "Si", "Si", "Si", "Si", "Si", "Si", "O", "O", "O", "O", "O", "O", "O", "O", "O", "O", "O", "O", "O", "O", "O", "O", "Li", "Li", "Li", "Li", "Li", "Li", "Li", "Li", "Rh", "Rh", "Rh", "Rh", "Rh", "Rh", "Rh", "Rh", "Rh", "Rh", "Rh", "Rh", "Rh", "Rh", "Rh", "Rh", "Rh", "Rh", "Rh", "Rh", "Rh", "Rh", "Rh", "Rh", "Rh", "Rh", "Rh", "Rh", "Rh", "Rh", "Rh", "Rh", "Rh", "Rh", "Rh", "Rh", "Rh", "Rh", "Rh", "Rh", "Rh", "Rh", "Rh", "Rh", "Rh", "Rh", "Rh", "Rh", "Rh", "Rh", "Rh", "Rh", "Rh", "Rh", "Rh", "Rh", "Rh", "Rh", "Rh", "Rh", "Rh", "Rh", "Rh", "Rh", "Rh", "Rh", "Rh", "Rh"], "positions_angstrom": [[0.801, -6.996, 5.5], [0.801, -2.345, 5.5], [6.141, -6.996, 5.5], [6.141, -11.646, 5.5], [4.538, -9.321, 5.5], [4.538, -4.671, 5.5], [9.878, -9.321, 5.5], [9.878, -4.671, 5.5], [0.988, -8.863, 5.651], [0.988, -4.212, 5.651], [6.327, -8.863, 5.651], [6.327, -4.212, 5.651], [4.352, -6.538, 5.651], [4.352, -11.188, 5.651], [9.691, -6.538, 5.651], [9.691, -11.188, 5.651], [3.597, -6.943, 6.988], [3.597, -2.292, 6.988], [8.936, -6.943, 6.988], [8.936, -11.593, 6.988], [1.743, -9.268, 6.988], [1.743, -4.618, 6.988], [7.082, -9.268, 6.988], [7.082, -4.618, 6.988], [3.294, -8.6, 6.983], [3.294, -3.95, 6.983], [8.633, -8.6, 6.983], [8.633, -3.95, 6.983], [2.046, -6.275, 6.983], [2.046, -1.625, 6.983], [7.385, -6.275, 6.983], [7.385, -10.926, 6.983], [4.328, -6.565, 8.359], [4.328, -1.914, 8.359], [9.667, -6.565, 8.359], [9.667, -11.215, 8.359], [1.012, -8.89, 8.359], [1.012, -4.24, 8.359], [6.351, -8.89, 8.359], [6.351, -4.24, 8.359], [4.501, -9.295, 8.622], [4.501, -4.645, 8.622], [9.841, -9.295, 8.622], [9.841, -4.645, 8.622], [0.838, -6.97, 8.622], [0.838, -2.32, 8.622], [6.178, -6.97, 8.622], [6.178, -11.621, 8.622], [3.504, -6.978, 10.032], [3.541, -2.299, 10.061], [8.802, -6.977, 10.02], [8.816, -11.602, 10.042], [1.845, -9.312, 10.025], [1.864, -4.621, 10.044], [7.134, -9.325, 10.045], [7.151, -4.6, 10.048], [3.691, -8.92, 10.247], [3.732, -4.202, 10.377], [8.995, -8.92, 10.317], [9.002, -4.208, 10.332], [1.643, -6.543, 10.316], [1.674, -1.926, 10.347], [6.95, -6.526, 10.256], [6.957, -11.257, 10.365], [0.904, -6.959, 11.663], [0.88, -2.312, 11.672], [6.251, -6.926, 11.632], [6.253, -11.564, 11.769], [4.388, -9.269, 11.64], [4.418, -4.606, 11.762], [9.745, -9.283, 11.674], [9.764, -4.627, 11.664], [0.626, -8.609, 11.646], [0.607, -3.967, 11.662], [5.928, -8.579, 11.628], [5.95, -3.913, 11.88], [4.711, -6.253, 11.717], [4.706, -10.918, 11.739], [10.028, -6.282, 11.611], [10.042, -10.933, 11.722], [1.692, -6.547, 12.991], [1.548, -1.91, 13.07], [7.077, -6.577, 12.931], [7.083, -11.021, 13.032], [3.561, -8.857, 12.915], [3.559, -4.25, 13.073], [8.994, -8.787, 12.991], [9.074, -4.258, 13.062], [1.796, -9.294, 13.218], [1.716, -4.614, 13.245], [7.127, -9.019, 13.178], [7.211, -4.753, 13.408], [3.528, -7.02, 13.208], [3.438, -2.258, 13.364], [8.87, -6.865, 13.198], [8.866, -11.653, 13.31], [13.532, -16.552, 15.975], [12.804, -14.076, 15.799], [12.178, -11.625, 15.108], [11.676, -18.509, 15.849], [11.138, -16.09, 15.112], [16.025, -17.104, 15.546], [15.368, -14.612, 15.855], [14.749, -12.14, 15.817], [14.194, -18.947, 15.198], [18.512, -17.685, 15.955], [17.866, -15.28, 15.239], [17.315, -12.776, 15.844], [16.664, -19.601, 15.87], [10.244, -13.539, 15.126], [20.412, -15.769, 15.844], [19.876, -22.656, 15.148], [19.267, -20.168, 15.83], [12.608, -17.625, 18.145], [12.028, -15.131, 18.036], [11.31, -12.689, 17.379], [10.758, -10.214, 18.116], [10.172, -17.003, 17.386], [15.131, -18.136, 17.854], [14.568, -15.649, 18.135], [13.844, -13.179, 18.074], [13.258, -10.718, 17.456], [17.658, -18.746, 18.124], [17.066, -16.26, 17.851], [16.446, -13.784, 18.101], [15.759, -20.625, 18.09], [20.197, -19.254, 18.078], [19.59, -16.771, 18.134], [18.914, -14.335, 17.473], [18.362, -21.209, 18.112], [12.202, -19.044, 20.242], [11.573, -16.582, 20.242], [10.945, -14.12, 20.242], [10.317, -11.658, 20.242], [9.689, -9.196, 20.242], [14.714, -19.591, 20.242], [14.086, -17.129, 20.242], [13.458, -14.667, 20.242], [12.83, -12.205, 20.242], [17.227, -20.138, 20.242], [16.599, -17.676, 20.242], [15.97, -15.214, 20.242], [15.342, -12.752, 20.242], [19.74, -20.685, 20.242], [19.111, -18.223, 20.242], [18.483, -15.761, 20.242], [17.855, -13.299, 20.242], [13.039, -16.126, 22.43], [12.411, -13.664, 22.43], [11.783, -11.202, 22.43], [11.155, -18.04, 22.43], [10.526, -15.578, 22.43], [15.552, -16.673, 22.43], [14.924, -14.211, 22.43], [14.295, -11.749, 22.43], [13.667, -18.588, 22.43], [18.064, -17.22, 22.43], [17.436, -14.758, 22.43], [16.808, -12.296, 22.43], [16.18, -19.135, 22.43], [9.898, -13.116, 22.43], [19.949, -15.305, 22.43], [19.321, -22.144, 22.43], [18.693, -19.682, 22.43]]}, "notes_on_the_results": {"warnings": ["The ceramic's top, from which the height is taken, is at its highest Li, and 0.24 Å above the bare face's. Of the atoms in its outer 1 Å, 3 of 8 Li have risen by 0.14 to 0.24 Å and 1 of 8 O has sunk by 0.10 Å. The rest have kept their heights within 0.1 Å."]}, "run_times": ["search of a film's placings with PET-MAD (164 atoms): 184 s on 16 vCPUs (AMD EPYC).", "r²SCAN+rVV10 relaxation of a slab, 5 runs (68 to 164 atoms): 52 to 1,510 s each on 16 vCPUs (AMD EPYC, Intel Xeon).", "r²SCAN+rVV10 levels of a slab (164 atoms): 174 s on 16 vCPUs (Intel Xeon)."]}